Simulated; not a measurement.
{"formula": "Sc2HfZr4Ti", "space_group": "P4/mmm", "property": "plasma frequency and Fermi velocity", "method": {"name": "r²SCAN", "program": "The DFT code and BoltzTraP2 26.3.1", "known_error": "In our tests on 28 metals, its plasma frequencies missed the measured ones by 13% in the median and were mostly too high, most of all in the magnets Fe and FeSn, at 1.7 and 2.6 times the measured."}, "notes": ["BoltzTraP2 interpolated the bands from 1833 irreducible k-points. The sums over the Fermi surface are at 300 K, without spin–orbit coupling, averaged over magnetic domains. The plasma frequency is Drude's, unscreened. All electrons are taken to have one mean free path λ, which isn't calculated. Correlations that make electrons heavier are left out.", "These are the figures of the magnetic order that is given, and can change much with that order.", "The remaining notes are on the crystal's structure and ground state.", "r²SCAN can give a metal moments that are too large, or that the real one lacks, and can choose the wrong order."], "caution": "The crystal's structure or ground state is in some doubt; see the notes after the results.", "values": {"plasma_frequency_eV": 2.74, "rms_fermi_velocity_1e5_m_per_s": 2.22, "resistivity_times_mean_free_path_1e-16_ohm_m2": 16.2, "lowest_plasma_frequency_eV": 2.28, "highest_plasma_frequency_eV": 2.94, "resistivity_times_mean_free_path_along_best_axis_1e-16_ohm_m2": 14.2, "resistivity_times_mean_free_path_along_worst_axis_1e-16_ohm_m2": 22.1}, "structure": {"cell": {"a": 4.503, "c": 8.957}, "sites": [["Sc", "1a", 0, 0, 0], ["Sc", "1d", 0.5, 0.5, 0.5], ["Hf", "1b", 0, 0, 0.5], ["Zr", "4i", 0, 0.5, 0.2482], ["Ti", "1c", 0.5, 0.5, 0]], "relaxed_in": "r²SCAN", "starting_structure": "a calculated one from the Alexandria database"}, "ground_state": {"method": "r²SCAN", "program": "dft", "energy_above_hull_meV_per_atom": 109, "magnetic_order": "antiferromagnetic"}, "notes_on_the_results": {"notes": ["The plasma frequency is 2.94 eV in the ab plane and 2.28 along c, with a root mean square of 2.74. On their own k-mesh, these sums have 1.32 states per eV and atom at the Fermi level.", "The resistivity times λ is 14.2 × 10⁻¹⁶ Ω m² in the ab plane and 22.1 along c, with a harmonic mean of 16.2.", "The remaining notes are on the crystal's structure and ground state.", "In its magnetic order, a distortion shifts atoms by up to 0.02 Å, which is averaged out in the structure that is given."]}, "run_times": {"this_property": ["r²SCAN single point with band energies, 13 runs (16 atoms, 256 k-points, spin-polarised): from 69 s (bands at 351 k-points) to 3.8 min (bands at 320 k-points) on 16 vCPUs, summing to 27 min.", "BoltzTraP2, band interpolation and Boltzmann transport, 5 runs (16 atoms, 40 bands): from 4 s (48 irreducible k-points) to 31 s (1,833 irreducible k-points) on 4 vCPUs (AMD EPYC), summing to 60 s.", "Together these used 7.3 vCPU-hours."]}}